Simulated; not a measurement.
{"formula": "ZnB12O14(OH)10", "space_group": "P2_1/c", "property": "relaxed structure and ground state", "method": {"name": "vdW-DF3-opt2", "program": "VASP 6.6.1", "in_general": "The crystal is relaxed with density functional theory in VASP, a plane-wave PAW code, using vdW-DF3-opt2, a nonlocal van der Waals functional, with spin. DFT starts from a learned potential's guess (PET-MAD or PET-OMat) where that lies near the starting structure, and from the starting structure too where the guess goes far. A few collinear magnetic orders are tried wherever a moment survives, and the relaxation keeps the starting symmetry unless such an order lowers it. All this is at 0 K, for perfectly ordered crystals, without zero-point energy, spin–orbit coupling or a Hubbard U. VASP gives the energies, forces and stresses, and our own optimiser moves the atoms and the cell, with the stress corrected for the finite cutoff."}, "values": {"volume_Å3_per_atom": 8.84, "density_g_per_cm3": 2.35, "formation_energy_eV_per_atom": -2.044, "band_gap_eV": 5.69, "least_direct_gap_eV": 5.69, "magnetic_order": "none"}, "structure": {"cell": {"a": 11.473, "b": 8.562, "c": 8.668, "beta": 102.54}, "sites": [["Zn", "2a", 0, 0, 0], ["H", "4e", 0.1834, 0.1159, 0.3475], ["H", "4e", 0.2114, 0.6411, 0.5039], ["H", "4e", 0.2593, 0.5944, 0.063], ["H", "4e", 0.3241, 0.2231, 0.7043], ["H", "4e", 0.4096, 0.0964, 0.9315], ["B", "4e", 0.0204, 0.2469, 0.751], ["B", "4e", 0.0859, 0.5188, 0.2034], ["B", "4e", 0.1468, 0.203, 0.5558], ["B", "4e", 0.2821, 0.0417, 0.1376], ["B", "4e", 0.3466, 0.6036, 0.892], ["B", "4e", 0.4729, 0.5989, 0.7059], ["O", "4e", 0.0107, 0.0774, 0.7676], ["O", "4e", 0.0497, 0.2138, 0.0997], ["O", "4e", 0.084, 0.6765, 0.222], ["O", "4e", 0.1308, 0.2017, 0.3805], ["O", "4e", 0.1601, 0.4562, 0.1146], ["O", "4e", 0.1871, 0.5339, 0.5223], ["O", "4e", 0.2656, 0.2161, 0.118], ["O", "4e", 0.2735, 0.0049, 0.3012], ["O", "4e", 0.3218, 0.6588, 0.0296], ["O", "4e", 0.3986, 0.0026, 0.1091], ["O", "4e", 0.4203, 0.1414, 0.8293], ["O", "4e", 0.4469, 0.8433, 0.3438]], "relaxed_in": "vdW-DF3-opt2", "starting_structure": "a measured one from the Crystallography Open Database", "before_relaxation": {"space_group": "P2_1/c", "cell": {"a": 11.562, "b": 8.581, "c": 8.677, "beta": 102.61}, "sites": [["Zn", "2a", 0, 0, 0], ["H", "4e", 0.1726, 0.133, 0.361], ["H", "4e", 0.201, 0.619, 0.493], ["H", "4e", 0.2822, 0.594, 0.0649], ["H", "4e", 0.3103, 0.233, 0.683], ["H", "4e", 0.4172, 0.1012, 0.911], ["B", "4e", 0.0218, 0.2497, 0.7535], ["B", "4e", 0.0848, 0.5156, 0.2047], ["B", "4e", 0.147, 0.2046, 0.5599], ["B", "4e", 0.2821, 0.0395, 0.1416], ["B", "4e", 0.3512, 0.5973, 0.8976], ["B", "4e", 0.4724, 0.596, 0.7087], ["O", "4e", 0.0118, 0.0806, 0.7706], ["O", "4e", 0.0515, 0.2113, 0.1034], ["O", "4e", 0.0814, 0.6727, 0.2213], ["O", "4e", 0.1302, 0.2005, 0.3848], ["O", "4e", 0.1601, 0.4531, 0.1195], ["O", "4e", 0.1858, 0.5353, 0.5293], ["O", "4e", 0.2643, 0.2136, 0.1195], ["O", "4e", 0.2756, 0.0048, 0.3054], ["O", "4e", 0.3314, 0.6498, 0.037], ["O", "4e", 0.3965, 0.0004, 0.111], ["O", "4e", 0.4225, 0.1394, 0.8262], ["O", "4e", 0.4498, 0.8497, 0.3487]]}}, "measured": ["The calculation began from the structure of COD 1562654 (Yang et al., Journal of Solid State Chemistry, 2013, doi:10.1016/j.jssc.2013.02.017)."], "notes_on_the_results": {"notes": ["Relaxed ZnB₁₂O₁₄(OH)₁₀: space group P2_1/c, 94 atoms in the primitive cell, 8.84 Å³ per atom, 2.35 g/cm³", "Neighbours: Zn has 6 O (2 at 2.05, 2 at 2.13 and 2 at 2.15 Å) [ZnO₆ octahedron, angles 82 to 98°]. H1 and H4 have 1 O at 1.03 Å, and face 1 O at 1.52 to 1.54 Å (O–H···O 173 to 175°). H2 has 1 O at 0.98 Å, and faces 1 O at 2.11 Å (O–H···O 158°). H3 and H5 have 1 O at 1.00 Å, and face 1 O at 1.76 to 1.77 Å (O–H···O 172 to 175°). B1, B3 and B4 have 4 O at 1.43 to 1.56 Å. B2, B5 and B6 have 3 O at 1.36 to 1.39 Å. O1 and O2 have 2 B at 1.39 to 1.47 Å (118 to 119° apart) and 1 Zn at 2.05 to 2.15 Å. O3, O5, O8, O10 and O12 have 2 B at 1.36 to 1.48 Å (119 to 122° apart). O4 and O7 have 1 H at 1.03 Å and 2 B at 1.49 to 1.56 Å (B–O–B 125 to 129°). O6 has 1 H at 0.98 Å, 1 B at 1.46 Å and 1 Zn at 2.13 Å (B–O–Zn 126°). O9 and O11 have 1 H at 1.00 Å and 1 B at 1.37 Å.", "The strongest bonds, judged by their lengths, form layers, and the shortest contact between those is H–O at 1.54 Å. Between atoms other than H it is O–O at 2.57 Å.", "DFT ends in this structure both from the starting structure and from a learned potential's guess.", "Formation energy: −2.044 eV per atom, from hcp Zn (space group P6_3/mmc), H₂ molecules, α-rhombohedral B (space group R-3m) and O₂ molecules.", "Magnetism: no moments survive from a start with parallel spins.", "Band gap (vdW-DF3-opt2): 5.69 eV, direct, at Γ. The valence bands are as high at the zone-boundary point k = (0.5, 0, 0), to within 0.01 eV. Here k is in the reciprocal axes of the conventional cell."]}, "run_times": {"this_calculation": ["The learned potential PET-MAD, first guess at the structure, which DFT may not use (94 atoms): 59 s on 4 vCPUs (AMD EPYC).", "VASP, vdW-DF3-opt2 single point, 2 runs (94 atoms, 8 k-points, spin-polarised, light settings): 11 min each on 32 vCPUs (AMD EPYC).", "The learned potential PET-OMat, finite-difference Hessian to precondition DFT's relaxation, 3 runs (94 atoms): 39 to 46 s each on 4 vCPUs (AMD EPYC), summing to 2.1 min.", "VASP, vdW-DF3-opt2 relaxation, 3 runs (94 atoms): from 40 min (30 k-points, 3 steps) to 58 min (4 k-points, 18 steps) on 32 vCPUs (AMD EPYC), summing to 2.6 h.", "VASP, vdW-DF3-opt2 single point with band energies (94 atoms, 12 k-points, bands at 59 k-points): 36 min on 32 vCPUs (AMD EPYC).", "Together these used 114 vCPU-hours."]}}